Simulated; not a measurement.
{"formula": "Sr2Pd3AuSn4", "space_group": "P-4m2", "property": "Bader charges", "method": {"name": "r²SCAN, with Bader's analysis of the density", "program": "our DFT code", "known_error": "In our tests on over 100 crystals, our DFT code's and VASP's mean charges of an element differed by 0.01 e in the median, and by about 0.3 e at most, in perchlorates, where our DFT code's match a calculation with all the electrons."}, "notes": ["Sites are numbered by element in the order of the structure's list, and are given only where an element's atoms differ by 0.05 e or more.", "A Bader charge is not an oxidation state: in a salt it's usually smaller, and in an alloy it also counts how the atoms share the space.", "Our own script averages the atoms' charges, and gives any maximum of the density on a bond between two like atoms of a non-metal or metalloid to those atoms.", "Electrons between the atoms, as in an electride, count as an atom's unless the density has a maximum there.", "The values leave out spin–orbit coupling."], "values": {"mean_charges_e": {"Sr": 1.43, "Pd": -0.89, "Au": -0.95, "Sn": 0.19}, "charges_of_unlike_sites_e": {"Pd1": -0.7, "Pd2": -0.99}, "mean_basin_volumes_Å3": {"Sr": 19.8, "Pd": 24.4, "Au": 26.4, "Sn": 24.3}}, "structure": {"cell": {"a": 4.665, "c": 10.871}, "sites": [["Sr", "2g", 0, 0.5, 0.2458], ["Pd", "1a", 0, 0, 0], ["Pd", "2g", 0, 0.5, 0.627], ["Au", "1b", 0.5, 0.5, 0], ["Sn", "1c", 0.5, 0.5, 0.5], ["Sn", "1d", 0, 0, 0.5], ["Sn", "2g", 0, 0.5, 0.8714]], "relaxed_in": "r²SCAN", "starting_structure": "a calculated one from the Alexandria database"}, "ground_state": {"method": "r²SCAN", "program": "our DFT code", "energy_above_hull_meV_per_atom": 13, "magnetic_order": "none"}, "run_times": {"this_property": ["Our DFT code, r²SCAN single point with Bader charges (10 atoms, 384 k-points): 46 s on 4 vCPUs (AMD EPYC)."]}}